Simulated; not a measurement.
{"formula": "Fe6Ge2Si", "space_group": "P-62m", "property": "Raman spectrum", "method": {"name": "harmonic modes at Γ, from force constants by displacements in r²SCAN", "program": "The DFT code, with our own scripts for the modes and their symmetries", "known_error": "In our tests on 8 metals, half of 23 measured Raman lines were met within 2.1%, but three were 13 to 15% off."}, "notes": ["Only a few kinds of bond are examined in naming a mode's motion, so it may also stretch others.", "The lines' areas aren't calculated.", "Scattering by magnons is left out.", "The k-points can move a metal's low modes far: in our tests a denser mesh raised one by half in one metal, and made a large imaginary one real in another.", "The remaining notes are on the crystal's structure and ground state.", "r²SCAN puts the magnetic metals Cr, Fe and Co too low in energy beside many of their compounds, so one that has been made can seem unstable, most of all where that element is among its competing phases.", "r²SCAN can give a metal moments that are too large, or that the real one lacks, and can choose the wrong order."], "caution": "Some of these results are doubtful; see the notes after them.", "structure": {"cell": {"a": 6.446, "c": 3.04}, "sites": [["Fe", "3f", 0.262, 0, 0], ["Fe", "3g", 0.6151, 0, 0.5], ["Ge", "2c", "1/3", "2/3", 0], ["Si", "1b", 0, 0, 0.5]], "relaxed_in": "r²SCAN", "starting_structure": "a calculated one from the Open Quantum Materials Database"}, "values": {"lines_allowed_by_symmetry": 10, "strongest_line_cm-1": null, "strongest_line_percent_of_area": null, "strongest_line_efficiency_1e-9_per_cm_per_sr": null, "total_efficiency_1e-9_per_cm_per_sr": null, "lines": [{"frequency_cm-1": 74, "symmetry": "E′", "kinetic_energy_and_motion": "Fe 77%, Ge 17%"}, {"frequency_cm-1": 150, "symmetry": "E′", "kinetic_energy_and_motion": "Fe 47%, Ge 46%"}, {"frequency_cm-1": 170, "symmetry": "E″", "kinetic_energy_and_motion": "Fe 100%"}, {"frequency_cm-1": 196, "symmetry": "A1′", "kinetic_energy_and_motion": "Fe 100%"}, {"frequency_cm-1": 200, "symmetry": "E″", "kinetic_energy_and_motion": "Fe 100%"}, {"frequency_cm-1": 208, "symmetry": "E′", "kinetic_energy_and_motion": "Fe 90%; stretches Fe–Ge"}, {"frequency_cm-1": 270, "symmetry": "A1′", "kinetic_energy_and_motion": "Fe 100%"}, {"frequency_cm-1": 278, "symmetry": "E′", "kinetic_energy_and_motion": "Ge 53%, Fe 45%; stretches Fe–Ge"}, {"frequency_cm-1": 291, "symmetry": "E′", "kinetic_energy_and_motion": "Fe 52%, Ge 46%; stretches Fe–Ge"}, {"frequency_cm-1": 421, "symmetry": "E′", "kinetic_energy_and_motion": "Si 77%, Fe 23%; stretches Fe–Si"}], "optical_modes_by_where_symmetry_allows_them": {"Raman": "2A1′ + 2E″", "infrared": "3A2″", "Raman and infrared": "6E′", "neither Raman nor infrared": "A1″ + 2A2′"}}, "ground_state": {"method": "r²SCAN", "program": "dft", "energy_above_hull_meV_per_atom": 53, "magnetic_order": "ferromagnetic"}, "notes_on_the_results": {"notes": ["In r²SCAN the crystal has no gap, so any laser would be in resonance.", "A separate calculation of its harmonic spectrum, by frozen waves, found no imaginary mode at its own wavevectors."]}, "run_times": {"this_property": ["r²SCAN finite-difference Γ-point phonons with their ground state (9 atoms, 1,024 k-points, spin-polarised): 9.7 min on 16 vCPUs (AMD EPYC)."]}}